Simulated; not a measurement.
{"formula": "Pb2US4Br", "space_group": "C2/m", "property": "refractive index and optical absorption", "method": {"name": "r²SCAN+rVV10 by independent particles, moved to HSE06's gap, without excitons, local fields, phonons or spin–orbit coupling", "program": "dft", "known_error": "We have no test on magnets, and in our tests on 54 other crystals with direct gaps over 1.2 eV, it missed the refractive index measured below the gap by 3% on average."}, "notes": ["In a magnet one shift for all transitions is crude, and those within an ion's own shell, which colour many such crystals, are missing. With Pb and uranium, spin–orbit coupling could lower the edge by anything from almost nothing to about 1.2 eV, and no value from this spectrum is corrected for that. If p, d or f levels of Pb and uranium form a band edge, spin–orbit coupling mixes them, which can brighten a weak or forbidden transition, though not one that parity forbids, and can shrink the spread between polarisations. r²SCAN+rVV10 misplaces the f levels of uranium, so the transitions from or to them are unreliable.", "Spin–orbit coupling, which is left out, splits a partly filled f shell, and may change the gap and this spectrum markedly.", "The onsets share the error of HSE06's gap. We have no test on such magnets, and in our tests on four magnetic dioxides of actinides HSE06 missed the measured gap by 0.3 eV on average.", "The remaining notes are on the crystal's structure and ground state.", "A partly filled 5f shell has several states in r²SCAN, and a calculation can end in one that is up to 0.1 eV per atom above the lowest, with another gap and another ranking of the magnetic orders.", "The ground state's moments on uranium are the spins alone, without the orbital moments that spin–orbit coupling brings. The real moments on uranium, and their order, may be quite different, or they may vanish.", "r²SCAN puts the filled 5f levels of uranium too high and the empty ones too low, so the real gap may be much wider than r²SCAN's.", "With spin–orbit coupling a gap in r²SCAN+rVV10 is usually too narrow, so it needn't be nearer the real one than the gap without.", "r²SCAN+rVV10 can choose the wrong magnetic order, or give one to a crystal that really has none."], "caution": "Some of these results are doubtful; see the notes after them.", "values": {"refractive_index_at_long_wavelengths": 2.79, "electronic_permittivity": 7.76, "refractive_index_at_589_nm": 3.13, "refractive_index_at_589_nm_by_polarisation": {"at 26° from c": 2.79, "along b": 3.19, "at 53° from a": 3.39}, "birefringence_at_long_wavelengths": 0.414, "birefringence_at_589_nm": 0.602, "abbe_number": null, "onset_of_direct_absorption_at_1_per_μm_eV": 2.27, "onset_above_band_gap_eV": 0.51, "onset_of_direct_absorption_at_10_per_μm_eV": 2.79, "direct_absorption_at_589_nm_per_μm": 0.4, "efficiency_of_an_ideal_solar_cell_0.5_μm_thick_by_direct_absorption_percent": 15.4}, "structure": {"cell": {"a": 12.94, "b": 4.077, "c": 8.981, "beta": 117.4}, "sites": [["Pb", "4i", 0.2014, 0, 0.6954], ["U", "2a", 0, 0, 0], ["S", "4i", 0.1511, 0, 0.3125], ["S", "4i", 0.3857, 0, 0.047], ["Br", "2d", 0, 0.5, 0.5]], "relaxed_in": "r²SCAN+rVV10", "starting_structure": "a calculated one from the Alexandria database"}, "ground_state": {"method": "r²SCAN+rVV10", "program": "dft", "energy_above_hull_meV_per_atom": 15, "magnetic_order": "antiferromagnetic"}, "notes_on_the_results": {"notes": ["Every transition is moved up by 0.69 eV, which makes the least direct gap 1.76 eV, as in HSE06. That is also its band gap.", "The transition across r²SCAN+rVV10's least direct gap is forbidden or nearly so: its Kane energy 2|p|²/m is under 0.01 eV. The first transition at that point whose mean Kane energy is 1 eV or more lies 2.15 eV higher.", "Direct absorption that is under 1 per μm, but can still matter in a thick piece, begins at the least direct gap of 1.76 eV.", "Some polarisation reaches 1 per μm at 2.22 eV, and at 2.32 eV all of them do, a spread of 0.10 eV. The first polarisation lies at 43° from a and the last at 35° from c, 83° apart.", "Up to 9 eV, the mean ε₂, smoothed by 0.1 eV, has peaks of 6.8 at 3.3 eV and 15 at 5.2 eV.", "Light of 589 nm lies above the direct gap, so the index there is the real part of a complex one, which we haven't tested and which can change fast with the wavelength. The mean index rises by 0.3328 from 656 to 486 nm, for an Abbe number of 6.4, which doesn't count, since the crystal absorbs at or near those wavelengths.", "Sunlight (AM1.5G) offers 20.7 mA/cm² above the band gap of 1.76 eV, of which a film 500 nm thick on a mirror, with no reflection at its front, absorbs 11.5. With only the radiative loss of a perfect absorber with that gap, a film's efficiency would be 15.4%.", "The remaining notes are on the crystal's structure and ground state.", "The crystal's strongest bonds, judged by their lengths, formed layers before its relaxation, and now form a three-dimensional network."]}, "run_times": {"this_property": ["HSE06 single point with band energies, 2 runs (16 atoms, 18 k-points, bands at 8 k-points, spin-polarised): 5.2 to 5.8 min each on 16 vCPUs (AMD EPYC).", "PBEsol+U single point, 2 runs (16 atoms, 8 k-points, spin-polarised): 25 s to 4.5 min each on 4 vCPUs (Intel Xeon).", "PBEsol+U search for the lowest filling of the orbitals (16 atoms, 8 k-points, spin-polarised, light settings): 4.4 min on 4 vCPUs (Intel Xeon).", "HSE06 single point with band energies, with its SCF unconverged (16 atoms, 18 k-points, bands at 8 k-points, spin-polarised): 88 s on 16 vCPUs (AMD EPYC).", "r²SCAN+rVV10 single point with independent-particle optics, 2 runs (16 atoms, 120 k-points, spin-polarised): 2.1 min (1 k-point for the optics, 49 empty bands) and 38 min (100 empty bands, k·p interpolation between the k-points) on 16 vCPUs (Intel Xeon).", "Together these used 15 vCPU-hours."]}}